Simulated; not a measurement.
{"formula": "Ag2HfTe3", "space_group": "P2_1/m", "property": "spin–orbit splittings at the band edges", "method": {"name": "r²SCAN with spin–orbit coupling", "program": "dft", "known_error": "In our tests on 11 semiconductors with no atom heavier than tellurium, r²SCAN's split-off energies were typically 5% under the measured ones (in Carrier and Wei, arXiv:cond-mat/0403409), while its gaps are usually too narrow, and its spin splittings have had only one test against measurement (Sakano et al., arXiv:1205.3005)."}, "notes": ["The bands, and so the gap, were made self-consistent with spin–orbit coupling, with no atom moved.", "The crystal has an inversion, which with time reversal keeps every level twofold, so no band's spins are split.", "Coordinates of k are in the reciprocal axes of the conventional cell.", "The remaining notes are on the crystal's structure and ground state.", "r²SCAN+rVV10 puts Cu's and Ag's filled d levels too high, so such a compound's gap is typically 0.6 to 1.1 eV too narrow, and can close."], "caution": "The crystal's structure or ground state is in some doubt; see the notes after the results.", "values": {"r²SCAN_gap_without_the_coupling_eV": 0.39, "r²SCAN_gap_with_the_coupling_eV": 0.39, "valence_top_at": "Γ", "conduction_bottom_at": "near k = (0.25, 0, −0.42)", "valence_spin_splitting_meV": 0, "valence_spin_splitting_coefficient_α_eV_Å": 0, "conduction_spin_splitting_meV": 0, "conduction_spin_splitting_coefficient_α_eV_Å": 0}, "structure": {"cell": {"a": 7.805, "b": 4.068, "c": 10.898, "beta": 99.81}, "sites": [["Ag", "2e", 0.0631, 0.25, 0.4263], ["Ag", "2e", 0.5958, 0.25, 0.0776], ["Hf", "2e", 0.2349, 0.25, 0.7121], ["Te", "2e", 0.5786, 0.25, 0.8136], ["Te", "2e", 0.7003, 0.25, 0.4719], ["Te", "2e", 0.9502, 0.25, 0.169]], "relaxed_in": "r²SCAN+rVV10", "starting_structure": "a calculated one from the Alexandria database"}, "ground_state": {"method": "r²SCAN+rVV10", "program": "dft", "energy_above_hull_meV_per_atom": 60, "magnetic_order": "none"}, "notes_on_the_results": {"notes": ["Without the coupling, neither edge is a threefold level that lies clear of the other bands, so no split-off energy is given.", "The remaining notes are on the crystal's structure and ground state.", "Another structure of this formula, one built by analogy with a form of Cu₂HfTe₃, in space group C2/m, lies 37 meV per atom below the crystal."]}, "run_times": {"this_property": ["r²SCAN single point, 2 runs (12 atoms): 10 s (30 k-points) and 27 s (120 k-points) on 4 vCPUs (AMD EPYC).", "r²SCAN single point with band energies, 2 runs (12 atoms, 72 k-points): 8 s (bands at 30 k-points) and 20 s (bands at 137 k-points) on 16 vCPUs (AMD EPYC).", "r²SCAN single point with band energies (12 atoms, 72 k-points, bands at 27 k-points): 34 s on 4 vCPUs (AMD EPYC).", "r²SCAN+SOC single point with band energies (12 atoms, 48 k-points, with a search for the band edges over many further k-points): 29 s on 16 vCPUs (AMD EPYC).", "Together these used 20 vCPU-minutes."]}}